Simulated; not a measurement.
{"formula": "Sr4OF6", "space_group": "P4_2/nmc", "property": "electric field gradients and quadrupole couplings", "method": {"name": "r²SCAN", "program": "dft", "known_error": "In our tests on 74 crystals, 83 quadrupole couplings of various elements lay typically 10% from the measured ones, and within 25% four times in five, though small ones can be far off."}, "notes": ["The gradients are for atoms at rest. Vzz is the tensor's principal value of largest size. A coupling is the size of eQVzz/h, for the isotope's tabulated quadrupole moment Q (Stone, IAEA, INDC(NDS)-0833, 2021). A site's number counts its element's sites in the structure's order.", "The remaining notes are on the crystal's structure and ground state.", "The gap of a halide in r²SCAN is typically 25 to 35% too narrow, by our tests."], "caution": "Some of these results are doubtful; see the notes after them.", "structure": {"origin_choice": 2, "cell": {"a": 8.14, "c": 5.828}, "sites": [["Sr", "8g", 0.25, 0.0051, 0.046], ["O", "2a", 0.75, 0.25, 0.75], ["F", "4d", 0.25, 0.25, 0.2927], ["F", "8f", 0.5306, 0.4694, 0.25]], "relaxed_in": "r²SCAN", "starting_structure": "a calculated one from the Open Quantum Materials Database"}, "values": {"sites": {"Sr": {"Vzz_1e21_V_per_m2": -7.76, "asymmetry": 0.23, "isotope": "87Sr", "quadrupole_coupling_size_MHz": 57.2, "highest_NQR_line_MHz": 9.5}, "O": {"Vzz_1e21_V_per_m2": 1.9, "asymmetry": 0.0, "Vzz_axis": "along c", "isotope": "17O", "quadrupole_coupling_size_MHz": 1.18, "highest_NQR_line_MHz": 0.354}, "F1": {"Vzz_1e21_V_per_m2": 1.01, "asymmetry": 0.98}, "F2": {"Vzz_1e21_V_per_m2": 0.84, "asymmetry": 0.68}}}, "ground_state": {"method": "r²SCAN", "program": "dft", "energy_above_hull_meV_per_atom": 36, "magnetic_order": "none"}, "notes_on_the_results": {"notes": ["By Löwdin's projections, O's p orbital along the axis of Vzz holds 1.66 electrons, and the two across it 1.69 each on average. These counts move charge from anions to cations, so they compare only between sites with like neighbours, and to about 0.03 electron. In our tests an imbalance of under 0.2 electron followed the gradient poorly.", "Where the asymmetry is near 1, Vzz's sign and axis say little."]}, "run_times": {"this_property": ["r²SCAN single point with electric field gradients (22 atoms, 175 k-points): 21 s on 4 vCPUs (AMD EPYC).", "r²SCAN single point (22 atoms, 175 k-points): 31 s on 4 vCPUs (AMD EPYC).", "Together these used 3.5 vCPU-minutes."]}}